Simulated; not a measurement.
{"formula": "Ti3Co2Sn3", "space_group": "P-62m", "property": "relaxed structure and formation energy", "method": {"name": "r²SCAN", "program": "dft", "known_error": "On magnetic metals in our tests, it missed measured formation enthalpies by 0.08 eV per atom and volumes by 2% on average. Its competing phases and elements may have used any of our builds. Put on one zero, their energies agreed within 0.13 meV per atom in nine of ten, but about one magnetic run in fifty ended in another state."}, "notes": ["A learned potential took the relaxation's first steps, and DFT finished it. No distortion of lower symmetry was looked for, except any that an order of spins or orbitals brings, so the crystal may be unstable against one.", "The values with spin–orbit coupling rest on a further run, with no atom moved and the spins started along c. All the others leave it out.", "The hull is built from a list of measured and predicted phases of these elements, in the same method. Most of those were relaxed by a learned potential and then loosely by DFT, which in a few left the potential's cell as it was.", "In our tests the cohesive energies of 22 transition metals missed by 0.4 eV per atom on average, and a compound carries its elements' errors in proportion.", "The states at the Fermi level are averaged over about 0.1 eV.", "The formation energy is relative to ω-Ti (lower in r²SCAN than its usual form), ferromagnetic fcc Co (lower in r²SCAN than its usual form) and grey Sn.", "Our list of phases has no other structure of this formula, so none was compared.", "r²SCAN puts the magnetic metals Cr, Fe and Co too low in energy beside many of their compounds, so one that has been made can seem unstable, most of all where that element is among its competing phases. In our tests, the formation energies of CoSb, Co₂P, Zr₂Co, HfCo₂, FeGe, FeSi and Cr₃Si lay about 0.1 to 0.2 eV per atom above measured ones, but those of Pt's alloys with Cr or Fe (CrPt₃, FePt, FePt₃ and Fe₃Pt) lay about as far below. r²SCAN puts grey tin, the reference for Sn, about 0.1 eV per atom too far below white tin, the metal (against the real difference in Mehl et al., arXiv:2010.07168). So a metal's formation energy can be about 0.1 eV too high for each Sn atom, as our fit to measured intermetallics also finds, with a wide scatter. That changes its energy above the hull only where elemental Sn is a competing phase.", "r²SCAN can give a metal moments that are too large, or that the real one lacks, and can choose the wrong order."], "structure": {"cell": {"a": 7.103, "c": 3.101}, "sites": [["Ti", "3f", 0.3953, 0, 0], ["Co", "2d", "1/3", "2/3", 0.5], ["Sn", "3g", 0.7397, 0, 0.5]], "relaxed_in": "r²SCAN", "before_relaxation": {"source": "a calculated one from the Alexandria database", "space_group": "P-62m", "cell": {"a": 7.13, "c": 3.086}, "sites": [["Ti", "3f", 0.3982, 0, 0], ["Co", "2d", "1/3", "2/3", 0.5], ["Sn", "3g", 0.7415, 0, 0.5]]}}, "values": {"formation_energy_eV_per_atom": -0.273, "energy_above_hull_meV_per_atom": 98, "cohesive_energy_eV_per_atom": 4.43, "band_gap_eV": 0.0, "states_at_fermi_level_per_eV_per_atom": 0.66, "unenhanced_sommerfeld_coefficient_mJ_per_K2_per_mol_of_atoms": 1.55, "density_g_per_cm3": 7.57, "volume_Å3_per_atom": 16.93, "magnetic_order": "antiferromagnetic", "kind_of_order_is_decided_in_this_method": true, "net_moment_μB_per_formula_unit": 0.0, "formation_energy_with_spin_orbit_eV_per_atom": -0.273, "band_gap_with_spin_orbit_eV": 0.0, "states_at_fermi_level_with_spin_orbit_per_eV_per_atom": 0.65, "dimensions_of_bonding": 3, "is_polar": false, "nearest_neighbours_Å": {"Co–Sn": 2.66, "Ti–Co": 2.68}, "neighbours": {"Ti": "4 Co at 2.68 Å, 6 Sn (2 at 2.90 and 4 at 2.92 Å) and 2 Ti at 3.10 Å", "Co": "3 Sn at 2.66 Å, 6 Ti at 2.68 Å and 2 Co at 3.10 Å", "Sn": "2 Co at 2.66 Å, 6 Ti (2 at 2.90 and 4 at 2.92 Å) and 4 Sn (2 at 3.10 and 2 at 3.20 Å)"}, "lowest_mixture_of_other_formulas": [{"formula": "Co2TiSn", "space_group": "Fm-3m", "share_of_atoms": 0.5, "formation_energy_eV_per_atom": -0.373, "structure_is_from": "the Materials Project"}, {"formula": "Ti6Sn5", "space_group": "P6_3/mmc", "share_of_atoms": 0.344, "formation_energy_eV_per_atom": -0.397, "structure_is_from": "the Materials Project"}, {"formula": "Ti2Sn3", "space_group": "Cmce", "share_of_atoms": 0.156, "formation_energy_eV_per_atom": -0.303, "structure_is_from": "the Materials Project"}], "energy_above_that_mixture_meV_per_atom": 98}, "run_times": {"relaxation_and_ground_state": ["The learned potential PET-OMat, first guess at the structure, which DFT may not use (8 atoms): 10 s on 4 vCPUs (AMD EPYC).", "r²SCAN single point, 8 runs: from 18 s (8 atoms, 128 k-points, spin-polarised) to 88 s (8 atoms, 784 k-points, spin-polarised) on 4 vCPUs (Intel Xeon), summing to 5.9 min.", "r²SCAN single point, 7 runs (spin-polarised): from 9 s (8 atoms, 784 k-points) to 52 s (32 atoms, 75 k-points, light settings) on 16 vCPUs, summing to 3.4 min.", "r²SCAN relaxation, 2 runs (8 atoms, 324 k-points, spin-polarised, 5 steps): 11 to 14 s each on 16 vCPUs (AMD EPYC).", "r²SCAN single point with band energies (8 atoms, 784 k-points, bands at 222 k-points, spin-polarised): 17 s on 16 vCPUs (AMD EPYC).", "r²SCAN single point with density of states (8 atoms, 160 k-points, 1,280-point k-mesh for the density of states, spin-polarised): 20 s on 16 vCPUs (Intel Xeon).", "r²SCAN+SOC single point with density of states (8 atoms, 160 k-points, 1,280-point k-mesh for the density of states): 22 s on 16 vCPUs (AMD EPYC).", "Together these used 1.7 vCPU-hours."]}}